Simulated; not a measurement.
{"formula": "CsAcPtO3", "space_group": "C2/m", "property": "relaxed structure and formation energy", "method": {"name": "r²SCAN", "program": "dft", "known_error": "On oxides and halides in our tests, it missed measured formation enthalpies by 0.07 eV per atom and volumes by 1% on average."}, "notes": ["A learned potential took the relaxation's first steps, and DFT finished it. No distortion of lower symmetry was looked for, except any that an order of spins or orbitals brings, so the crystal may be unstable against one.", "The values with spin–orbit coupling rest on a further run, with no atom moved. All the others leave it out.", "The hull is built from a list of measured and predicted phases of these elements, in the same method. Most of those were relaxed by a learned potential and then loosely by DFT, which in a few left the potential's cell as it was.", "In our tests the cohesive energies of 22 transition metals missed by 0.4 eV per atom on average, and a compound carries its elements' errors in proportion.", "A label such as O1 counts that element's sites, in the structure's order.", "The formation energy is relative to bcc Cs, fcc Pt, fcc Ac and O₂ molecules.", "Our list of phases has no other structure of this formula, so none was compared.", "Actinium has no stable isotope, so this crystal is radioactive."], "caution": "Some of these results are doubtful; see the notes after them.", "values": {"formation_energy_eV_per_atom": -2.106, "energy_above_hull_meV_per_atom": 30, "cohesive_energy_eV_per_atom": 5.17, "band_gap_eV": 0.71, "gap_is_direct": false, "least_direct_gap_eV": 1.44, "density_g_per_cm3": 8.74, "volume_Å3_per_atom": 19.09, "magnetic_order": "none", "formation_energy_with_spin_orbit_eV_per_atom": -2.102, "band_gap_with_spin_orbit_eV": 0.78, "least_direct_gap_with_spin_orbit_eV": 1.43, "dimensions_of_bonding": 3, "is_polar": false, "nearest_neighbours_Å": {"Pt–O": 2.04, "Ac–O": 2.51, "Cs–O": 3.02}, "neighbours": {"Cs": "7 O at 3.02 to 3.33 Å", "Pt": "4 O (2 at 2.04, 1 at 2.06 and 1 at 2.09 Å) [PtO₄ square]", "Ac": "7 O at 2.51 to 2.70 Å", "O1": "2 Pt at 2.04 Å (165° apart), 2 Ac at 2.51 and 2.55 Å and 2 Cs at 3.21 and 3.33 Å", "O2": "1 Pt at 2.09 Å, 3 Ac (1 at 2.52 and 2 at 2.70 Å) and 2 Cs at 3.27 Å", "O3": "1 Pt at 2.06 Å, 2 Ac at 2.58 Å and 3 Cs (1 at 3.02 and 2 at 3.20 Å)"}, "shortest_distances_of_other_pairs_Å": {"Pt–Ac": 3.35, "Pt–Pt": 3.57, "Cs–Pt": 3.6, "Cs–Cs": 3.73, "Ac–Ac": 3.97}, "lowest_mixture_of_other_formulas": [{"formula": "Cs3Pt2O4", "space_group": "Cmcm", "share_of_atoms": 0.5, "formation_energy_eV_per_atom": -1.187, "structure_is_by_analogy": true}, {"formula": "Ac4PtO7", "space_group": "C2/m", "share_of_atoms": 0.333, "formation_energy_eV_per_atom": -3.129, "structure_is_from": "Alexandria"}, {"formula": "Ac2O3", "space_group": "P-3m1", "share_of_atoms": 0.139, "formation_energy_eV_per_atom": -3.6, "structure_is_from": "the Materials Project"}, {"formula": "Pt", "share_of_atoms": 0.028}], "energy_above_that_mixture_meV_per_atom": 30}, "structure": {"cell": {"a": 13.985, "b": 4.046, "c": 8.402, "beta": 105.46}, "sites": [["Cs", "4i", 0.1384, 0, 0.0609], ["Pt", "4i", 0.49, 0, 0.7076], ["Ac", "4i", 0.1499, 0, 0.5804], ["O", "4i", 0.0084, 0, 0.3232], ["O", "4i", 0.3353, 0, 0.6244], ["O", "4i", 0.3574, 0, 0.2327]], "relaxed_in": "r²SCAN", "before_relaxation": {"source": "a calculated one from the Alexandria database", "space_group": "C2/m", "cell": {"a": 14.061, "b": 4.07, "c": 8.542, "beta": 105.34}, "sites": [["Cs", "4i", 0.1388, 0, 0.0621], ["Pt", "4i", 0.4899, 0, 0.7072], ["Ac", "4i", 0.15, 0, 0.5795], ["O", "4i", 0.0084, 0, 0.3286], ["O", "4i", 0.3343, 0, 0.6235], ["O", "4i", 0.3565, 0, 0.2347]]}}, "notes_on_the_results": {"notes": ["Through its 4 O, Pt shares edges with 4 Ac, and corners with 2 Pt (Pt–O–Pt 165°) and 1 Ac. Through its 7 O, Ac shares edges with 4 Pt and 5 Ac, and a corner with 1 Pt. That count leaves out Cs.", "No moments survive from a start with parallel spins.", "The band gap is indirect, from the zone-boundary point k = (0.5, 0.5, 0) to the zone-boundary point k = (1, 0, 0). The least direct gap lies at the zone-boundary point k = (1, 0, −0.5). Here k is in the reciprocal axes of the conventional cell.", "In our tests on compounds of Rh, Ir, Pd, Pt or Au with oxygen or a halogen, so narrow a gap in r²SCAN was typically 45 to 65% narrower than HSE06's, which may itself be too wide."]}, "run_times": {"relaxation_and_ground_state": ["The learned potential PET-MAD, first guess at the structure, which DFT may not use (12 atoms): 12 s on 4 vCPUs (AMD EPYC).", "r²SCAN single point, 4 runs (12 atoms): from 24 s (60 k-points) to 81 s (48 k-points, spin-polarised) on 4 vCPUs (Intel Xeon), summing to 4.2 min.", "r²SCAN relaxation (12 atoms, 96 k-points, 8 steps): 64 s on 16 vCPUs (Intel Xeon).", "r²SCAN single point with band energies, 2 runs (12 atoms, 120 k-points): 14 s (bands at 53 k-points) and 31 s (bands at 169 k-points) on 16 vCPUs (Intel Xeon).", "r²SCAN single point with band energies (12 atoms, 120 k-points, bands at 10 k-points): 29 s on 4 vCPUs (Intel Xeon).", "r²SCAN+SOC single point with band energies (12 atoms, 60 k-points, bands at 10 k-points): 86 s on 16 vCPUs (Intel Xeon).", "Together these used 72 vCPU-minutes."]}}